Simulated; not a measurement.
{"formula": "Ce3ONSe2", "space_group": "C2/m", "property": "relaxed structure and formation energy", "method": {"name": "r²SCAN", "program": "dft", "known_error": "On compounds other than oxides and halides in our tests, it missed measured formation enthalpies by 0.06 eV per atom and volumes by 1.6% on average. Its competing phases and elements may have used any of our builds. Put on one zero, their energies agreed within 0.13 meV per atom in nine of ten, but about one magnetic run in fifty ended in another state."}, "notes": ["A learned potential took the relaxation's first steps, and DFT finished it. No distortion of lower symmetry was looked for, except any that an order of spins or orbitals brings, so the crystal may be unstable against one.", "The hull is built from a list of measured and predicted phases of these elements, in the same method. Most of those were relaxed by a learned potential and then loosely by DFT, which in a few left the potential's cell as it was.", "A label such as Ce1 counts that element's sites, in the structure's order.", "r²SCAN leaves the 4f electron of trivalent Ce at the Fermi level, which can make an insulator a metal. A partly filled 4f shell has several states in r²SCAN, and a calculation can end in one that is up to 0.1 eV per atom above the lowest.", "Beside the open 4f shell of trivalent Ce, Eu or Yb, the gap in r²SCAN usually opens at the 4f levels, and was 4 to 8 times too narrow in our tests on five oxides.", "r²SCAN can choose the wrong magnetic order, or give one to a crystal that really has none.", "The moment on Ce is the spin alone, without the orbital moment, which opposes the spin and is usually larger."], "caution": "Some of these results are doubtful; see the notes after them.", "structure": {"cell": {"a": 15.909, "b": 4.089, "c": 9.806, "beta": 91.86}, "sites": [["Ce", "4i", 0.0222, 0, 0.2779], ["Ce", "4i", 0.2116, 0, 0.6729], ["Ce", "4i", 0.3869, 0, 0.0437], ["O", "4i", 0.4764, 0, 0.8506], ["N", "4i", 0.1098, 0, 0.8215], ["Se", "4i", 0.2015, 0, 0.1581], ["Se", "4i", 0.384, 0, 0.4981]], "relaxed_in": "r²SCAN", "before_relaxation": {"source": "a guess, made by putting other elements into another crystal's structure, and relaxing or resizing it with learned potentials", "space_group": "C2/m", "cell": {"a": 15.859, "b": 4.07, "c": 9.906, "beta": 93.29}, "sites": [["Ce", "4i", 0.0281, 0, 0.2752], ["Ce", "4i", 0.2096, 0, 0.6718], ["Ce", "4i", 0.3869, 0, 0.0466], ["O", "4i", 0.4745, 0, 0.8529], ["N", "4i", 0.1082, 0, 0.817], ["Se", "4i", 0.203, 0, 0.1548], ["Se", "4i", 0.3816, 0, 0.5077]]}}, "values": {"formation_energy_eV_per_atom": -2.52, "energy_above_hull_meV_per_atom": 2, "cohesive_energy_eV_per_atom": 6.03, "band_gap_eV": 0.1, "gap_is_direct": false, "least_direct_gap_eV": 0.14, "density_g_per_cm3": 6.34, "volume_Å3_per_atom": 22.77, "magnetic_order": "ferromagnetic", "kind_of_order_is_decided_in_this_method": false, "net_moment_μB_per_formula_unit": 3.0, "dimensions_of_bonding": 3, "is_polar": false, "nearest_neighbours_Å": {"Ce–N": 2.21, "Ce–O": 2.38, "Ce–Se": 2.95}, "neighbours": {"Ce1": "1 N at 2.29 Å, 2 O at 2.40 Å, 5 Se (1 at 3.12, 2 at 3.32 and 2 at 3.74 Å) and 3 Ce (2 at 3.71 and 1 at 3.77 Å)", "Ce2": "1 N at 2.21 Å and 5 Se (2 at 2.95, 2 at 3.02 and 1 at 3.28 Å) [CeNSe₅ octahedron, uneven bonds, angles 85 to 97°]", "Ce3": "2 O at 2.38 and 2.41 Å, 2 N at 2.43 Å and 3 Se (2 at 3.15 and 1 at 3.19 Å)", "O": "4 Ce (1 at 2.38, 2 at 2.40 and 1 at 2.41 Å)", "N": "4 Ce (1 at 2.21, 1 at 2.29 and 2 at 2.43 Å)", "Se1": "6 Ce at 2.95 to 3.19 Å", "Se2": "7 Ce (5 at 3.02 to 3.32 and 2 at 3.74 Å)"}, "lowest_mixture_of_other_formulas": [{"formula": "Ce4N2Se3", "space_group": "C2/c", "share_of_atoms": 0.643, "formation_energy_eV_per_atom": -2.079, "structure_is_from": "the Materials Project"}, {"formula": "Ce2O2Se", "space_group": "P-3m1", "share_of_atoms": 0.357, "formation_energy_eV_per_atom": -3.317, "structure_is_from": "the Materials Project"}], "energy_above_that_mixture_meV_per_atom": 2}, "notes_on_the_results": {"notes": ["One structure of this formula that might lie lower, Ce₃ONSe₂ (from the Materials Project, space group Cm, with 21 atoms in its primitive cell), went uncalculated, so the energy above the hull may be too low.", "Through its 2 O, 1 N and 5 Se, Ce1 shares faces with 4 Ce, edges with 9 Ce, and corners with 7 Ce. Through its 1 N and 5 Se, Ce2 shares a face with 1 Ce, edges with 10 Ce, and corners with 8 Ce (Ce–Se–Ce 110 to 175°). Through its 2 O, 2 N and 3 Se, Ce3 shares edges with 12 Ce, and corners with 3 Ce.", "The formation energy is relative to fcc Ce, O₂ molecules, N₂ molecules and trigonal Se.", "No other structure of this formula was found to lie lower.", "The magnetic order is undecided, since an order that lay near or below parallel spins in rougher runs has no final run on this structure.", "A distortion to a lower symmetry shifts atoms by up to 0.01 Å, which is averaged out in the structure that is given.", "The band gap is indirect, from a point near k = (0.01, 0.37, −0.32) to the zone-boundary point k = (1, 0, 0). Both edges of the gap belong to the majority spin. The least direct gap within one spin lies at a point near k = (0.06, 0.52, −0.01). Here k is in the reciprocal axes of the conventional cell."]}, "run_times": {"relaxation_and_ground_state": ["The learned potential PET-MAD, first guess at the structure, which DFT may not use (14 atoms): 9 s on 4 vCPUs (AMD EPYC).", "r²SCAN single point, 2 runs (14 atoms): 23 s (108 k-points, light settings) and 51 s (40 k-points, spin-polarised) on 4 vCPUs (Intel Xeon).", "r²SCAN single point, 25 runs (spin-polarised): from 31 s (28 atoms, 72 k-points, light settings) to 5.8 min (28 atoms, 144 k-points) on 16 vCPUs, summing to 43 min.", "r²SCAN relaxation (14 atoms, 144 k-points, spin-polarised, 10 steps): 15 min on 16 vCPUs (Intel Xeon).", "r²SCAN relaxation (14 atoms, 288 k-points, spin-polarised, 8 steps): 35 min on 32 vCPUs (Intel Xeon).", "r²SCAN single point, 32 runs (spin-polarised): from 66 s (14 atoms, 108 k-points, light settings) to 39 min (28 atoms, 54 k-points, light settings) on 16 vCPUs, summing to 4.9 h.", "r²SCAN single point, with its SCF unconverged, 3 runs (spin-polarised, light settings): from 3.5 min to 12 min (both of those: 28 atoms, 54 k-points) on 16 vCPUs, summing to 20 min.", "r²SCAN relaxation, with its SCF unconverged (14 atoms, 288 k-points, spin-polarised): 2.8 min on 16 vCPUs (AMD EPYC).", "r²SCAN relaxation, 4 runs (28 atoms, spin-polarised): from 51 s (36 k-points, 5 steps) to 2.8 min (64 k-points, 5 steps) on 16 vCPUs, summing to 8.7 min.", "r²SCAN single point with band energies, 3 runs (14 atoms, 135 k-points, spin-polarised): from 98 s (bands at 15 k-points) to 3.4 min (bands at 247 k-points) on 16 vCPUs (Intel Xeon), summing to 7.1 min.", "Together these used 123 vCPU-hours."]}}